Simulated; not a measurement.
{"formula": "Ba2Sr6Mg", "space_group": "Immm", "property": "orbital make-up of the electronic states", "method": {"name": "r²SCAN, with Löwdin's projections of the states", "program": "our DFT code", "known_error": "In our tests on 61 crystals, our DFT code and VASP agreed within 0.05 eV on a centre and 1 point on a share nine times in ten, but another choice of orbitals often changes a share by 10 to 60% of itself, and typically moves a centre by 0.1 eV, or by 0.3 for an early metal's d and 0.7 for a metal's p."}, "notes": ["Our DFT code projects the states on free atoms' orbitals, made orthogonal by Löwdin's method, and our own script averages over energy, so counts and shares are approximate."], "caution": "Some of these results are doubtful; see the notes after them.", "values": {"filled_shells": null, "shares_at_the_fermi_level_percent": null}, "structure": {"cell": {"a": 4.35, "b": 12.56, "c": 18.48}, "sites": [["Ba", "4i", 0, 0, 0.3685], ["Sr", "4g", 0, 0.2446, 0], ["Sr", "8l", 0, 0.3459, 0.3205], ["Mg", "2b", 0, 0.5, 0.5]], "relaxed_in": "r²SCAN", "starting_structure": "a calculated one from the Alexandria database"}, "ground_state": {"method": "r²SCAN", "program": "our DFT code", "energy_above_hull_meV_per_atom": 84, "magnetic_order": "antiferromagnetic"}, "notes_on_the_results": {"notes": ["A run for this analysis departs from the ground state's: a moment differs by 0.19 μB. So one of the two isn't converged, or they are in different states. For that reason its figures, which follow, don't count as the crystal's values. Filled states per atom, of the shells that this analysis covers, with their centre, and in brackets their mean energies around the 10% and the 90% mark: Ba 5p, 6.0 electrons at −14.72 eV (−14.83 to −14.64). Energies are from the Fermi level, and states are counted down to −17 eV. A shell may have gaps between its marks, and a little weight in a distant band can pull either one far out.", "A run for this analysis departs from the ground state's: a moment differs by 0.19 μB. So one of the two isn't converged, or they are in different states. For that reason its figures, which follow, don't count as the crystal's values. States at the Fermi level, per eV and per atom of each element: Ba 5d 1.077 and Sr 4d 0.866. So the states there are 24% Ba 5d, 58% Sr 4d and 18% in other orbitals. The d shells of Ba and Sr are wide enough to take in part of their neighbours' states, so their shares can be too high. All the states, of both spins, per eV and atom: 0.996 at the Fermi level. Below it they average 1.274 over 0.3 eV and 0.889 over 1.5 eV, and above it 1.332 and 1.508. Within 1.5 eV of the Fermi level, and averaged over about 0.1 eV, that density is highest (2.01) at +0.70 eV. It is lowest (0.49) at the lower end of that range.", "The remaining notes are on the crystal's structure and ground state.", "DFT often gives a metal weak moments that the real one lacks, so this one's may not be real."]}, "run_times": {"this_property": ["Our DFT code, r²SCAN single point with density of states, 8 runs (18 atoms, 360-point k-mesh for the density of states, spin-polarised): from 8.4 min to 32 min (both of those: 72 k-points) on 16 vCPUs (AMD EPYC), summing to 2.4 h.", "Of these, the runs added for the analysis of the shells (methods run: r²SCAN) used 20 vCPU-hours.", "Of these, the runs added for the analysis of the Fermi level (methods run: r²SCAN) used 18 vCPU-hours.", "A calculation may also rest on runs that weren't added for it."]}}